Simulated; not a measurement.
{"formula": "Ta2FePtSn2", "space_group": "I-42d", "property": "Seebeck coefficient against doping and temperature", "of": {"carriers": "holes"}, "method": {"name": "Boltzmann equation at a constant relaxation time, on HSE06's bands with spin–orbit coupling, as our own script fitted them to its levels and r²SCAN's", "program": "The DFT code and BoltzTraP2 26.3.1", "known_error": "In our tests on 16 doped crystals with gaps under 1 eV in r²SCAN, it missed 66 measured coefficients by 20 μV/K in the median, and nine in ten by under 70."}, "notes": ["BoltzTraP2 interpolated the bands from 133 k-points that symmetry leaves distinct, and misses further points near the edges by about 2 meV.", "In an intermetallic compound of a transition metal, HSE06 can make the gap far too wide.", "Each mass is that of one parabolic band with as many holes and the same conductivity or Seebeck coefficient.", "The values without an axis are for grains of all orientations side by side.", "While one sign of carrier conducts, the coefficient depends on how the relaxation time changes with energy, and not on its length. The second set of values has scattering in proportion to the density of states, which in doped crystals missed measurements by more, nearly always falling short, and sometimes had the wrong sign.", "Doping only moves the Fermi level in the static crystal's bands, which is crude at 10²¹ per cm³. Phonon drag and polarons are left out, and whether the crystal can be so doped or so heated isn't calculated.", "The remaining notes are on the crystal's structure and ground state.", "r²SCAN puts the magnetic metals Cr, Fe and Co too low in energy beside many of their compounds, so one that has been made can seem unstable, most of all where that element is among its competing phases.", "In an intermetallic compound, boride, carbide or silicide of a transition metal, the gap in r²SCAN can be too wide as well as too narrow."], "caution": "Some of these results are doubtful; see the notes after them.", "values": {"net_doping_per_cm3": [1e+18, 1e+19, 1e+20, 1e+21], "seebeck_coefficient_microvolt_per_K": {"300 K": [667, 468, 270, 85], "600 K": [738, 540, 342, 155], "900 K": [764, 589, 392, 201]}, "seebeck_coefficient_with_scattering_by_density_of_states_microvolt_per_K": {"300 K": [645, 447, 249, 58], "600 K": [699, 501, 302, 107], "900 K": [639, 537, 340, 145]}, "seebeck_coefficient_by_axis_microvolt_per_K": {"a": {"300 K": [669, 471, 272, 87], "600 K": [739, 541, 343, 155], "900 K": [768, 588, 390, 199]}, "c": {"300 K": [635, 436, 240, 58], "600 K": [722, 524, 327, 162], "900 K": [693, 607, 412, 237]}}, "conductivity_over_relaxation_time_1e18_per_ohm_m_s": {"300 K": [0.018, 0.18, 1.8, 19], "600 K": [0.018, 0.18, 1.8, 17], "900 K": [0.017, 0.17, 1.7, 16]}, "conductivity_over_relaxation_time_by_axis_1e18_per_ohm_m_s": {"a": {"300 K": [0.025, 0.25, 2.5, 27], "600 K": [0.025, 0.25, 2.5, 25], "900 K": [0.024, 0.24, 2.4, 23]}, "c": {"300 K": [0.0037, 0.037, 0.36, 2.7], "600 K": [0.003, 0.03, 0.3, 2.6], "900 K": [0.003, 0.028, 0.28, 2.7]}}, "undoped_seebeck_coefficient_microvolt_per_K": {"900 K": -218}, "undoped_seebeck_coefficient_with_scattering_by_density_of_states_microvolt_per_K": {"900 K": -606}, "undoped_seebeck_coefficient_by_axis_microvolt_per_K": {"a": {"900 K": -100}, "c": {"900 K": -678}}, "undoped_conductivity_over_relaxation_time_1e18_per_ohm_m_s": {"900 K": 0.004}, "undoped_conductivity_over_relaxation_time_by_axis_1e18_per_ohm_m_s": {"a": {"900 K": 0.0047}, "c": {"900 K": 0.0024}}, "undoped_carriers_of_each_sign_per_cm3": {"900 K": 8.4e+16}, "fermi_level_below_the_valence_band_top_eV": {"300 K": [-0.14, -0.08, -0.02, 0.09], "600 K": [-0.33, -0.21, -0.08, 0.07], "900 K": [-0.53, -0.36, -0.17, 0.03]}, "conductivity_mass_in_electron_masses": {"300 K": [1.6, 1.6, 1.6, 1.5], "600 K": [1.6, 1.6, 1.6, 1.6], "900 K": [1.7, 1.7, 1.7, 1.8]}, "seebeck_mass_in_electron_masses": {"300 K": [3.8, 3.8, 3.7, 3.0], "600 K": [3.3, 3.3, 3.3, 3.2], "900 K": [3.3, 3.3, 3.2, 3.2]}, "highest_power_factor_over_relaxation_time_1e10_W_per_m_K2_s": {"300 K": 17, "600 K": 42, "900 K": 65}, "doping_at_that_power_factor_per_cm3": {"300 K": 4e+20, "600 K": 1e+21, "900 K": 1e+21}, "seebeck_coefficient_at_that_power_factor_microvolt_per_K": {"300 K": 162, "600 K": 155, "900 K": 201}, "gap_of_these_bands_eV": 1.33}, "structure": {"cell": {"a": 6.107, "c": 12.094}, "sites": [["Ta", "8d", 0.2348, 0.25, 0.125], ["Fe", "4a", 0, 0, 0], ["Pt", "4b", 0, 0, 0.5], ["Sn", "8d", 0.7638, 0.25, 0.125]], "relaxed_in": "r²SCAN", "starting_structure": "a calculated one from the Open Quantum Materials Database"}, "ground_state": {"method": "r²SCAN", "program": "dft", "energy_above_hull_meV_per_atom": 9, "magnetic_order": "none"}, "notes_on_the_results": {"notes": ["The bands are r²SCAN's, corrected by a fit to HSE06's own levels at 47 k-points. Near the edges the fit misses a point that is left out of it by about 13 meV, on average.", "The bands have a gap of 1.33 eV, against a gap of 0.94 eV in r²SCAN with spin–orbit coupling.", "Within 0.3 eV of their top, the valence bands have maxima at the zone-boundary point k = (0.5, 0.5, 0) (one valley, in one spin–orbit branch), at the zone-boundary point k = (0.5, 0.5, 0) (2 valleys, in one spin–orbit branch, 0.01 eV lower), at the zone-boundary point k = (0.5, 0.5, 0) (2 valleys, 0.02 eV lower), at the zone-boundary point k = (0.5, 0.5, 0.5) (2 valleys, in one spin–orbit branch, 0.15 eV lower) and further off at other points. Here k is in the reciprocal axes of the conventional cell. Near the valence band's top the fit misses one of HSE06's own levels by 45 meV, so a valley there may be only the fit's, and the holes' masses and coefficients may be well off. Valleys with a barrier of under 15 meV between them count as one. Where the coupling parts the spins, a valley that is named for a point may lie beside it.", "The undoped crystal's own electrons and holes change the coefficient by 10 μV/K or more up to 10¹⁸ per cm³ at 900 K, and the second set's often at heavier doping and lower temperature too. Those values hang on the gap, and on giving electrons and holes the same relaxation time.", "The undoped values hang on the gap, and the coefficient above all on the assumption that electrons and holes have the same relaxation time. At 900 K they hold only for a perfect crystal, since a real one's defects can outnumber so few carriers. At 300 and 600 K the gap is too wide for the sums to give them.", "The highest power factor is sought among the dopings of 10¹⁷ to 10²¹ per cm³ that give the coefficient the carriers' own sign, and leave the Fermi level within 0.5 eV of the gap. At 600 and 900 K it is still rising at one of those limits.", "The remaining notes are on the crystal's structure and ground state.", "The crystal lies 9 meV per atom above another structure of this formula, one from our own calculations in space group R3m."]}, "run_times": {"this_property": ["r²SCAN+SOC single point with band energies, 7 runs (12 atoms, 75 k-points): from 20 s (bands at 7 k-points) to 53 s (bands at 46 k-points) on 16 vCPUs (Intel Xeon), summing to 4.5 min.", "Gaussian-process model of a hybrid's correction to the bands, 4 runs: 1 to 2 s each on 4 vCPUs (AMD EPYC), summing to 5 s.", "HSE06+SOC single point with band energies, 4 runs (12 atoms, 16 k-points, light settings): from 5.7 min (bands at 9 k-points) to 8.2 min (bands at 12 k-points) on 16 vCPUs (Intel Xeon), summing to 27 min.", "BoltzTraP2, band interpolation and Boltzmann transport (12 atoms, 32 bands, 133 irreducible k-points): 6 s on 4 vCPUs (AMD EPYC).", "BoltzTraP2, band interpolation and search for valleys (12 atoms, 32 bands, 133 irreducible k-points): 2 s on 4 vCPUs (AMD EPYC).", "Together these used 8.4 vCPU-hours."]}}